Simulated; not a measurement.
{"material": "amorphous SiO₂/largely crystalline HfO₂ with an oxide layer of 75% Ti and 25% C", "family": "dipole layers between amorphous silica and largely crystalline hafnia", "design": {"dopant": "Ti", "codopant": "C", "share": 25}, "added_cations_1e14_per_cm2": {"C": 1.81, "Ti": 5.44}, "method": "Learned potentials made this structure. NEP89 quenched the two films, and PET-MAD relaxed them, and then, with every mass set to 25 u, melted the middle of the stack at 5000 K, held it at 3200 K for 4.5 ps, cooled it to 1400 K in 9 ps and then to 100 K, and relaxed it. r²SCAN at 500 eV (PAW, Γ point, dipole correction) then relaxed it for up to 12 steps, towards 0.12 eV/Å. Atoms tagged 0 stayed where the potentials put them, and those tagged 2 moved as one body. The undoped stacks' and crystalline oxides' values were calculated beforehand in the DFT code, with the same PAW files. A threshold shift is the vacuum step of a blank, which is the same stack with a layer of HfO₂, less this stack's. In trials with C alone, no chain of bonds joined the silica to the hafnia in 12 of 16 cells. The shift of such a cell is that of two separate faces with the oxide between them, and not of a bonded gate stack. About half of the carbon was free CO₂.", "check_against_measurements": "This method missed its check: for six elements, differences between mean shifts were 0.32 V off, where 0.25 was allowed and predicting no change gives 0.44. That supports a large change's direction, and not its size. The other quantities are unchecked. No measured shift was compared for C. Measured with Ti alone, in other stacks: about +0.25 V for 1 nm of its oxide (Maeng et al., Applied Physics Letters 96, 082905, 2010).", "limits": "There is no silicon channel, gate metal or fixed charge, and the layer was put at the interface by hand. The potentials have no explicit long-range electrostatics. PET-MAD's energies favour large dipoles more than r²SCAN's do, so it probably exaggerates differences between layers. The slab's free faces can set its gap. The melt's height is fixed by an assumed volume for each oxide, which the added thickness mostly repeats.", "note": "This is one small glass. Its step scatters from glass to glass by 0.6 to 1.2 V, depending on the layer, so only the mean of many is a prediction. A state's shares are as the DFT code divides it among the atoms, and another division would give other shares.", "zero_of_the_shifts": "The blank only adds HfO₂ to HfO₂, which should shift nothing, yet its vacuum step lies 0.26 ± 0.05 V from that of the stack with no layer, for an unknown cause. So the zero of these shifts is unsure by about that much, and those from the blank were mostly more negative than the measured ones. This layer's mean shift is negative from the blank and positive from the stack with no layer, so the calculation doesn't show which way it moves a threshold.", "threshold_shift_of_all_cells_V": {"mean": -0.143, "standard_error": 0.059, "cells": 124, "mean_from_the_stack_with_no_layer": 0.131}, "r2SCAN": {"vacuum_step_hafnia_less_silica_eV": -1.476, "slab_gap_eV": 3.618, "highest_filled_state_shares": {"Si": 0.0, "O": 0.95, "Hf": 0.05, "Ti": 0.0, "C": 0.0}, "lowest_empty_state_shares": {"Si": 0.0, "O": 0.19, "Hf": 0.02, "Ti": 0.79, "C": 0.0}, "threshold_shift_V": 0.08, "largest_force_left_eV_per_angstrom": 0.07, "dopants": {"C": {"effective_coordination_number": 1.99, "oxygen_bond_angstrom": 1.159, "share_of_its_oxygens_on_Si": 0.0, "share_of_its_oxygens_on_Hf": 0.25}, "Ti": {"effective_coordination_number": 3.96, "oxygen_bond_angstrom": 1.827, "share_of_its_oxygens_on_Si": 0.42, "share_of_its_oxygens_on_Hf": 0.37}}, "Si_O_Si_bridges": 44, "oxygens_on_one_Si": 8, "O_O_bonds": 0}, "structure_from_the_learned_potentials": {"cell_angstrom": [10.5, 10.5, 29.0], "elements": "Si O O Si O O O O O O O O O O Si O O O O Si O Si O Si O O O Si O O Si O Si Si O O O O O Si O O Si Si Si Si Si O O O O O O Si Si O O O Si Si Si Si O O O O O O Si Si O O O O Hf O O Hf Hf O O Hf O O O O O Hf Hf O O Hf Hf O O Hf O O O O O Hf O O O Hf Hf Hf O O Hf O O O Hf O O O O O O O O Hf O Hf Hf Hf Hf O O O O O O O O Hf Hf Hf Hf O O O O O Ti O Ti O O O Ti O Ti O O O C O O O C O O Ti Ti O", "tags": "100111110011010010000000101011011001100100010100000110010011110011111001221221222221111112221121211121212221121212221122112211212111221212221111111111111111111111111111", "positions_angstrom": [[5.394, 5.179, 9.798], [6.033, 1.217, 6.19], [3.886, 8.082, 8.506], [2.974, 3.35, 10.951], [10.078, 1.06, 11.984], [0.616, 8.135, 14.955], [10.436, 0.966, 9.142], [6.726, 4.378, 10.318], [4.447, 2.524, 7.916], [1.002, 2.716, 5.153], [2.885, 2.071, 9.937], [7.711, 2.052, 11.241], [8.086, 0.843, 7.875], [1.624, 7.839, 9.731], [3.244, 1.565, 8.446], [6.092, 9.52, 7.722], [1.501, 3.994, 11.119], [9.304, 9.105, 7.924], [6.905, 5.936, 5.918], [1.547, 9.244, 5.756], [5.449, 5.414, 8.168], [9.769, 4.477, 8.385], [0.288, 3.91, 7.285], [2.596, 6.413, 5.88], [7.687, 10.416, 12.834], [10.462, 9.365, 5.477], [9.172, 9.874, 10.301], [6.982, 0.121, 6.892], [0.192, 5.933, 12.389], [4.07, 4.372, 10.312], [2.14, 1.703, 5.768], [9.215, 4.098, 11.508], [5.056, 8.091, 11.173], [4.805, 9.402, 8.693], [7.857, 9.764, 5.824], [8.814, 3.343, 9.079], [3.477, 8.321, 11.573], [8.753, 5.523, 7.695], [1.642, 5.239, 5.282], [2.766, 3.153, 13.961], [5.622, 3.816, 6.017], [9.032, 7.354, 5.861], [8.516, 5.862, 6.131], [8.498, 1.273, 12.46], [4.952, 2.414, 6.366], [0.044, 0.283, 10.65], [9.152, 8.893, 6.289], [4.192, 6.049, 5.86], [2.104, 0.169, 5.216], [2.278, 7.878, 5.174], [9.487, 4.816, 5.27], [1.562, 10.212, 10.768], [0.916, 8.396, 12.294], [5.515, 5.344, 6.533], [2.284, 7.912, 8.257], [5.382, 9.345, 10.183], [2.138, 6.531, 7.434], [2.01, 1.713, 7.404], [9.164, 10.484, 8.756], [1.959, 8.658, 11.105], [0.129, 4.858, 11.179], [8.068, 3.476, 10.524], [3.814, 0.082, 8.284], [1.738, 9.137, 7.36], [10.477, 5.303, 9.607], [8.689, 2.172, 13.791], [5.321, 6.639, 10.51], [3.092, 1.968, 15.052], [7.294, 8.897, 13.265], [0.465, 4.179, 5.695], [3.65, 2.209, 5.418], [6.107, 8.262, 12.362], [7.35, 10.115, 23.781], [2.102, 3.104, 23.798], [7.632, 8.353, 19.699], [2.102, 10.109, 23.786], [4.546, 6.601, 23.847], [2.429, 8.336, 19.668], [5.975, 3.104, 22.307], [9.79, 3.108, 23.844], [7.35, 3.112, 23.774], [0.73, 10.11, 22.314], [9.791, 6.611, 23.838], [1.0, 6.603, 20.222], [9.086, 8.3, 18.126], [6.277, 10.049, 20.158], [3.566, 3.142, 19.931], [5.076, 3.059, 18.543], [7.614, 4.867, 19.728], [2.102, 6.611, 23.797], [4.546, 3.099, 23.842], [0.732, 3.11, 22.323], [2.319, 4.804, 19.705], [8.739, 3.118, 19.8], [10.115, 4.859, 22.029], [4.988, 10.17, 18.514], [2.138, 8.357, 21.835], [2.157, 6.399, 16.269], [6.317, 1.385, 18.344], [1.087, 8.041, 18.126], [7.387, 8.358, 21.83], [10.182, 6.553, 18.638], [10.113, 8.36, 22.023], [8.765, 6.631, 20.076], [2.141, 4.862, 21.842], [8.645, 8.359, 23.412], [3.394, 1.352, 23.42], [7.77, 1.308, 19.72], [3.675, 4.671, 17.843], [7.388, 4.867, 21.825], [2.383, 1.454, 19.683], [4.545, 10.102, 23.845], [9.331, 6.145, 15.33], [9.791, 10.109, 23.837], [8.641, 1.359, 23.408], [7.385, 1.36, 21.823], [8.922, 5.014, 18.145], [6.249, 6.66, 20.167], [10.114, 1.362, 22.024], [4.858, 1.352, 22.023], [3.478, 10.154, 19.931], [0.928, 4.892, 18.285], [4.864, 4.855, 22.032], [3.394, 8.351, 23.42], [6.25, 3.122, 20.209], [5.054, 6.645, 18.491], [8.642, 4.859, 23.412], [10.233, 9.95, 18.405], [5.976, 10.105, 22.312], [0.99, 3.081, 20.173], [6.15, 4.846, 18.33], [8.813, 10.028, 19.94], [2.138, 1.364, 21.835], [4.862, 8.353, 22.029], [7.34, 4.966, 15.362], [7.352, 6.61, 23.791], [0.987, 10.144, 19.971], [0.732, 6.61, 22.32], [5.981, 6.605, 22.317], [3.397, 4.852, 23.425], [10.122, 3.239, 18.254], [3.502, 6.517, 19.816], [5.136, 10.189, 16.502], [1.334, 2.004, 17.918], [3.792, 8.379, 18.116], [6.278, 8.321, 18.135], [5.196, 8.58, 15.845], [0.578, 1.14, 15.391], [1.948, 8.268, 16.129], [3.535, 4.462, 14.572], [3.475, 8.566, 15.175], [3.367, 2.872, 12.464], [10.373, 7.455, 13.38], [8.661, 8.009, 13.185], [3.579, 5.422, 16.114], [3.754, 1.396, 18.059], [1.159, 3.398, 13.928], [9.301, 1.225, 18.179], [5.725, 2.378, 15.311], [1.668, 10.018, 16.987], [5.532, 3.034, 16.264], [9.808, 3.364, 16.257], [8.332, 5.544, 15.361], [5.932, 1.78, 14.362], [6.638, 8.744, 14.746], [2.082, 1.189, 16.415], [10.221, 2.573, 14.736], [4.981, 6.611, 16.367]]}, "structure_after_r2SCAN": {"cell_angstrom": [10.5, 10.5, 29.0], "elements": "Si O O Si O O O O O O O O O O Si O O O O Si O Si O Si O O O Si O O Si O Si Si O O O O O Si O O Si Si Si Si Si O O O O O O Si Si O O O Si Si Si Si O O O O O O Si Si O O O O Hf O O Hf Hf O O Hf O O O O O Hf Hf O O Hf Hf O O Hf O O O O O Hf O O O Hf Hf Hf O O Hf O O O Hf O O O O O O O O Hf O Hf Hf Hf Hf O O O O O O O O Hf Hf Hf Hf O O O O O Ti O Ti O O O Ti O Ti O O O C O O O C O O Ti Ti O", "tags": "100111110011010010000000101011011001100100010100000110010011110011111001221221222221111112221121211121212221121212221122112211212111221212221111111111111111111111111111", "positions_angstrom": [[5.387, 5.172, 9.789], [6.033, 1.217, 6.19], [3.886, 8.082, 8.506], [2.973, 3.336, 10.907], [10.078, 1.068, 11.976], [0.628, 8.005, 14.937], [10.442, 0.968, 9.133], [6.71, 4.36, 10.315], [4.447, 2.524, 7.916], [1.002, 2.716, 5.153], [2.875, 2.046, 9.927], [7.708, 2.033, 11.21], [8.086, 0.843, 7.875], [1.614, 7.842, 9.726], [3.244, 1.565, 8.446], [6.092, 9.52, 7.722], [1.491, 3.946, 11.082], [9.304, 9.105, 7.924], [6.905, 5.936, 5.918], [1.547, 9.244, 5.756], [5.449, 5.414, 8.168], [9.769, 4.477, 8.385], [0.288, 3.91, 7.285], [2.596, 6.413, 5.88], [7.712, 10.366, 12.788], [10.462, 9.365, 5.477], [9.175, 9.881, 10.298], [6.982, 0.121, 6.892], [0.259, 5.897, 12.356], [4.05, 4.374, 10.274], [2.14, 1.703, 5.768], [9.204, 4.1, 11.501], [5.049, 8.08, 11.162], [4.805, 9.402, 8.693], [7.857, 9.764, 5.824], [8.816, 3.34, 9.074], [3.474, 8.308, 11.56], [8.753, 5.523, 7.695], [1.642, 5.239, 5.282], [2.806, 3.084, 13.874], [5.622, 3.816, 6.017], [9.032, 7.354, 5.861], [8.516, 5.862, 6.131], [8.482, 1.245, 12.427], [4.952, 2.414, 6.366], [0.047, 0.286, 10.64], [9.152, 8.893, 6.289], [4.192, 6.049, 5.86], [2.104, 0.169, 5.216], [2.278, 7.878, 5.174], [9.487, 4.816, 5.27], [1.56, 10.212, 10.769], [0.93, 8.396, 12.294], [5.515, 5.344, 6.533], [2.284, 7.912, 8.257], [5.383, 9.338, 10.182], [2.138, 6.531, 7.434], [2.01, 1.713, 7.404], [9.169, 10.486, 8.75], [1.959, 8.659, 11.096], [0.135, 4.828, 11.154], [8.06, 3.47, 10.513], [3.814, 0.082, 8.284], [1.738, 9.137, 7.36], [10.479, 5.304, 9.598], [8.649, 2.134, 13.765], [5.319, 6.626, 10.51], [3.149, 1.887, 14.935], [7.33, 8.845, 13.213], [0.465, 4.179, 5.695], [3.65, 2.209, 5.418], [6.089, 8.25, 12.362], [7.508, 10.008, 23.631], [2.26, 2.997, 23.648], [7.765, 8.251, 19.548], [2.26, 10.002, 23.636], [4.703, 6.494, 23.697], [2.566, 8.234, 19.52], [6.132, 2.998, 22.157], [9.947, 3.001, 23.694], [7.507, 3.005, 23.624], [0.887, 10.003, 22.164], [9.949, 6.504, 23.688], [1.144, 6.504, 20.071], [9.202, 8.195, 17.986], [6.427, 9.95, 20.009], [3.708, 3.042, 19.796], [5.2, 2.95, 18.395], [7.742, 4.765, 19.573], [2.26, 6.504, 23.647], [4.703, 2.992, 23.692], [0.889, 3.004, 22.173], [2.463, 4.7, 19.56], [8.877, 3.022, 19.667], [10.272, 4.752, 21.879], [5.116, 10.082, 18.374], [2.296, 8.25, 21.685], [2.242, 6.286, 16.199], [6.454, 1.28, 18.193], [1.203, 7.952, 17.996], [7.544, 8.252, 21.68], [10.309, 6.447, 18.498], [10.271, 8.254, 21.873], [8.907, 6.528, 19.936], [2.299, 4.755, 21.692], [8.802, 8.253, 23.262], [3.552, 1.245, 23.27], [7.905, 1.208, 19.569], [3.789, 4.56, 17.709], [7.546, 4.76, 21.675], [2.521, 1.35, 19.539], [4.703, 9.995, 23.695], [9.346, 5.926, 14.968], [9.949, 10.003, 23.687], [8.799, 1.252, 23.258], [7.543, 1.253, 21.673], [9.046, 4.915, 17.998], [6.395, 6.557, 20.012], [10.271, 1.256, 21.874], [5.016, 1.246, 21.873], [3.62, 10.037, 19.792], [1.055, 4.782, 18.157], [5.021, 4.749, 21.882], [3.552, 8.244, 23.27], [6.395, 3.012, 20.05], [5.189, 6.546, 18.347], [8.799, 4.752, 23.262], [10.348, 9.844, 18.274], [6.133, 9.998, 22.162], [1.133, 2.97, 20.028], [6.271, 4.742, 18.175], [8.955, 9.918, 19.804], [2.296, 1.257, 21.685], [5.02, 8.246, 21.879], [7.311, 4.816, 14.877], [7.509, 6.504, 23.641], [1.126, 10.041, 19.822], [0.89, 6.503, 22.17], [6.138, 6.499, 22.167], [3.555, 4.746, 23.275], [10.251, 3.14, 18.131], [3.644, 6.417, 19.664], [5.198, 10.103, 16.361], [1.455, 1.903, 17.776], [3.905, 8.273, 17.947], [6.386, 8.232, 17.991], [5.259, 8.479, 15.743], [0.606, 1.0, 15.248], [2.036, 8.146, 16.035], [3.592, 4.387, 14.459], [3.543, 8.439, 15.048], [3.402, 2.817, 12.385], [10.389, 7.402, 13.333], [8.682, 7.949, 13.07], [3.679, 5.332, 16.0], [3.892, 1.296, 17.95], [1.201, 3.317, 13.854], [9.426, 1.124, 18.052], [5.726, 2.195, 15.132], [1.792, 9.91, 16.855], [5.629, 2.861, 16.095], [9.905, 3.254, 16.143], [8.323, 5.36, 14.925], [5.86, 1.61, 14.157], [6.762, 8.653, 14.72], [2.112, 1.081, 16.249], [10.256, 2.466, 14.623], [5.094, 6.502, 16.237]]}, "run_times": ["melt and quench of 2 cells with the learned potential PET-MAD, 64 runs (168 atoms): 2,254 to 6,858 s each on 4 vCPUs (AMD EPYC, Intel Xeon).", "r²SCAN relaxation, 124 runs (168 atoms): 97 to 1,110 s each on 16 vCPUs (AMD EPYC, Intel Xeon).", "HSE06 single point, 4 runs (168 atoms): 434 to 783 s each on 16 vCPUs (AMD EPYC, Intel Xeon)."]}